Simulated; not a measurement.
{"material": "amorphous Si₅₄La₄₀Ti₆ oxide", "nominal_atomic_percent": {"La": 14.29, "O": 64.29, "Si": 19.29, "Ti": 2.14}, "how_its_cells_were_made": "The learned potential PET-MAD-S 1.6 cooled 6 melts of about 98 atoms (starting temperature 3700 to 4200 K) at 82 to 93 K/ps, with its pressure corrected to DFT's, to 45% of their starting temperature, and then to 300 K in a few ps. VASP, in r²SCAN+rVV10 without spin, then relaxed each glass's atoms and volume at 0 K. Springs kept the hot anions from pairing. So fast a quench leaves more disorder than a real glass has, and the composition may really crystallise or unmix.", "cell": "Number 1 of 6. One cell's values scatter about the glass's.", "atoms_in_the_cell": {"La": 14, "O": 63, "Si": 19, "Ti": 2}, "structure": {"method": "A learned potential's quench, last relaxed in r²SCAN+rVV10 by our DFT code.", "cubic_cell_side_angstrom": 11.061, "positions_angstrom": {"La": [[5.52, 0.02, 4.68], [0.58, 6.54, 0.13], [8.86, 4.35, 8.1], [4.83, 9.82, 8.29], [6.02, 0.53, 0.2], [0.68, 10.19, 4.3], [8.87, 1.4, 2.7], [4.55, 5.97, 2.68], [9.67, 0.81, 10.12], [4.91, 5.53, 9.18], [8.01, 7.38, 9.83], [2.94, 2.37, 6.16], [0.79, 6.37, 6.65], [8.49, 5.91, 3.66]], "O": [[6.52, 2.72, 10.7], [5.31, 2.27, 5.31], [4.18, 8.48, 1.78], [1.32, 3.97, 5.57], [0.48, 4.64, 8.15], [5.67, 6.0, 6.46], [4.82, 11.05, 2.2], [10.43, 2.67, 9.21], [8.9, 0.75, 7.37], [7.11, 5.49, 9.12], [2.89, 5.67, 0.87], [4.91, 3.95, 1.43], [1.25, 4.03, 10.65], [3.18, 6.63, 6.27], [6.61, 10.6, 6.77], [7.82, 1.73, 5.05], [7.19, 3.45, 6.88], [3.82, 3.52, 10.12], [9.03, 10.67, 1.13], [9.88, 8.32, 0.05], [3.39, 9.81, 3.95], [1.94, 1.44, 4.15], [7.21, 10.08, 3.49], [2.0, 2.37, 8.71], [2.81, 7.24, 3.78], [7.53, 4.6, 1.32], [6.66, 9.07, 1.09], [9.96, 5.27, 1.92], [11.03, 9.32, 2.33], [7.73, 7.55, 5.77], [7.51, 10.67, 9.3], [0.95, 0.27, 6.61], [10.04, 5.07, 5.28], [0.62, 1.3, 1.91], [10.85, 2.97, 3.66], [1.88, 8.93, 6.07], [2.32, 10.45, 1.63], [4.36, 1.01, 9.26], [2.13, 3.45, 2.34], [2.24, 9.73, 8.55], [1.04, 7.28, 8.77], [3.72, 7.67, 8.84], [10.08, 2.66, 6.16], [7.14, 4.16, 4.27], [6.48, 7.38, 3.17], [9.84, 0.37, 4.75], [10.32, 8.06, 5.58], [4.8, 9.65, 10.59], [5.16, 8.47, 5.68], [3.87, 4.3, 7.24], [4.15, 4.78, 4.59], [6.4, 7.98, 8.01], [8.84, 9.25, 7.55], [8.73, 8.23, 2.36], [3.53, 10.93, 6.59], [2.66, 1.58, 0.18], [9.35, 2.8, 0.78], [9.43, 5.25, 10.47], [9.36, 6.74, 7.71], [6.76, 2.07, 2.07], [2.03, 8.23, 10.88], [5.59, 7.0, 11.05], [0.59, 0.03, 10.66]], "Si": [[7.19, 8.74, 2.63], [7.88, 10.55, 7.72], [0.78, 3.46, 9.19], [1.54, 0.5, 0.77], [1.22, 2.35, 3.04], [5.21, 8.46, 0.5], [6.24, 7.52, 6.48], [9.12, 7.92, 6.62], [2.07, 10.3, 7.02], [10.87, 3.7, 5.16], [6.42, 3.37, 1.11], [4.19, 5.36, 6.07], [3.66, 9.95, 2.34], [2.26, 8.21, 9.3], [3.26, 2.04, 9.74], [9.2, 1.32, 5.88], [9.14, 4.42, 0.79], [9.74, 9.18, 1.41], [6.76, 3.05, 5.4]], "Ti": [[2.9, 3.94, 0.71], [3.33, 8.17, 5.11]]}}, "density": {"method": "The volume that VASP's r²SCAN+rVV10 gave after the learned potential's quench.", "known_error": "It was 4% from the measured density (root mean square) in 45 oxide glasses and dense films.", "g_per_cm3": 4.4}, "thermal_conductivity": {"method": "Calculated by the harmonic theory of Allen and Feldman, in r²SCAN+rVV10 without spin, by our plane-wave PAW DFT code. That relaxed the cell's atoms again at its volume, to 0.003 eV/Å, and found its force constants by perturbation theory, at 500 eV and Γ. They were interpolated to 4×4×4 wavevectors, with the long-ranged forces of the Born charges. A mode's diffusivity sums its couplings to the others by the heat flux, and we gave that sum's delta function a Gaussian's standard deviation of 1.2 meV, which is four spacings of the lower half of the modes. The modes have Bose–Einstein statistics, and the structure is frozen at every temperature. Anharmonicity, the long free paths of sound waves, any electrons' heat and a film's interfaces are left out.", "known_error": "It usually reads low, and it failed its check on films. For about 55 bulk oxide glasses at room temperature, it gave a median 0.8 of the measured value, and 0.65 to 1.1 for eight in ten. About a quarter of those were measured as diffusivities, which we multiplied by our own heat capacities. For 19 oxide and nitride films the median was 0.8 too, but that range was 0.5 to 1.6, and it predicted the changes between one laboratory's films no better than assuming none. In–Zn and In–Ga–Zn oxides read 0.45 to 0.75, and no oxide of Hf or Zr could be checked. Other temperatures are nearly unchecked, and the cold values can be much lower still, as Si₃N₄'s was at 100 K.", "at_300_k_w_per_m_k": 0.6, "along_x_y_and_z_at_300_k_w_per_m_k": [0.64, 0.612, 0.548], "by_temperature_w_per_m_k": {"100 K": 0.339, "150 K": 0.442, "200 K": 0.512, "250 K": 0.563, "300 K": 0.6, "400 K": 0.651, "500 K": 0.683, "600 K": 0.703}}, "dielectric_response": {"method": "Perturbation theory in r²SCAN+rVV10 by our DFT code, on a shifted 2×2×2 mesh, with the ions' part from the harmonic modes at Γ. One soft mode can dominate that part in a cell.", "known_error": "These weren't themselves checked against measurements. In 356 oxide cells both constants were a median 2% above those of a method in VASP, whose static constant erred by about 25% against measured oxides. That one was 1.6 to 1.8 times too high for five of nine films with much La or Zr, and only 0.4 to 0.6 of the four highest measured constants, those of Nb₂O₅, SrTa₂O₆, LaLuO₃ and a bismuth borate.", "electronic_dielectric_constant": 3.24, "static_dielectric_constant": 14.2, "mean_born_charges_e": {"La": 4.04, "O": -2.01, "Si": 3.27, "Ti": 4.01}}, "run_times": ["r²SCAN+rVV10 relaxation, perturbation theory with a field and Allen–Feldman sums in our DFT code (98 atoms): 519 s on 16 vCPUs (AMD EPYC)."]}